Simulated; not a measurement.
{"formula": "Sr7Mg", "space_group": "Fm-3m", "property": "Bader charges", "method": {"name": "r²SCAN, with Bader's analysis of the density", "program": "our DFT code", "known_error": "In our tests on over 100 crystals, our DFT code's and VASP's mean charges of an element differed by 0.01 e in the median, and by about 0.3 e at most, in perchlorates, where our DFT code's match a calculation with all the electrons."}, "notes": ["Sites are numbered by element in the order of the structure's list, and are given only where an element's atoms differ by 0.05 e or more.", "A Bader charge is not an oxidation state: in a salt it's usually smaller, and in an alloy it also counts how the atoms share the space.", "Our own script averages the atoms' charges, and gives any maximum of the density on a bond between two like atoms of a non-metal or metalloid to those atoms."], "caution": "Some of these results are doubtful; see the notes after them.", "values": {"mean_charges_e": null}, "structure": {"cell": {"a": 11.85}, "sites": [["Sr", "4a", 0, 0, 0], ["Sr", "24d", 0, 0.25, 0.25], ["Mg", "4b", 0.5, 0.5, 0.5]], "relaxed_in": "r²SCAN", "starting_structure": "a calculated one from the Alexandria database"}, "ground_state": {"method": "r²SCAN", "program": "our DFT code", "energy_above_hull_meV_per_atom": 64, "magnetic_order": "antiferromagnetic"}, "notes_on_the_results": {"notes": ["A run for this analysis departs from the ground state's: a moment differs by 0.16 μB. So one of the two isn't converged, or they are in different states. For that reason its figures, which follow, don't count as the crystal's values.", "Bader charges, in e, as each element's mean: Mg −1.68.", "The density has maxima away from the nuclei, whose 1.40 electrons per formula unit belong to no atom.", "Some are so faint that a small change of the density could remove them. Sr has +0.44 e with them and about +0.24 without, so its charge is not settled.", "Where an element's atoms differ, their charges by site are: Mg −1.73 to −1.62.", "The atoms' regions have mean volumes, in Å³, of: Sr 44.1 and Mg 77.5. They leave out 7% of the cell, where the density is under 0.001 electrons per bohr³ or belongs to no atom.", "The remaining notes are on the crystal's structure and ground state.", "Only some starts reach its moments, and DFT often gives such a metal moments that the real one lacks, so this one's may not be real.", "In its magnetic order, a distortion strains the crystal by up to 0.6% and shifts atoms by up to 0.02 Å, which is averaged out in the structure that is given."]}, "run_times": {"this_property": ["Our DFT code, r²SCAN single point with Bader charges (32 atoms, 128 k-points, spin-polarised): 58 min on 16 vCPUs (AMD EPYC)."]}}